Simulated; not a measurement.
{"formula": "PtSe2", "space_group": "P-3m1", "property": "the optical frequencies, with the atoms that move in each", "method": {"name": "lattice dynamics at Γ, starting from the crystal as relaxed in vdW-DF2", "program": "VASP 6.6.1", "run_in": "vdW-DF2", "as_run": ["VASP calculated the vibrations at Γ from displacements in vdW-DF2, for the relaxed crystal."], "in_general": "The harmonic frequencies at the zone centre of the primitive cell are calculated in the ground state's own method and magnetic order, for a metal or an insulator. They leave out the longitudinal shift, anharmonicity and the rest of the zone, so they can't show that a crystal is stable. Against 15 or more crystals' measurements, r²SCAN's and HSE06's highest frequency was typically 2 or 3% off, more if soft. Our DFT code gives the force constants, or VASP the forces on displaced atoms, from which our own scripts take them. The scripts impose the crystal's symmetry and the acoustic sum rule, and find the modes."}, "notes": ["VASP calculated the vibrations at Γ from displacements in vdW-DF2, for the relaxed crystal."], "values": {"lowest_optical_vibration_at_Γ_in_cm⁻¹": 144, "highest_vibration_at_Γ_without_the_longitudinal_shift_in_cm⁻¹": 199}, "structure": {"cell": {"a": 3.877, "c": 5.697}, "sites": [["Pt", "1a", 0, 0, 0], ["Se", "2d", "1/3", "2/3", 0.2396]], "relaxed_in": "vdW-DF2", "starting_structure": "a measured one from the Crystallography Open Database"}, "notes_on_the_results": {"notes": ["Optical vibrations at Γ in cm⁻¹, each with the element that has the largest share of its kinetic energy: 144 (×2, 100% Se), 178 (100% Se), 180 (×2, 55% Se), 199 (55% Se).", "Each element's frequency in cm⁻¹, if one of its atoms moved in every primitive cell, all in step, with the other atoms held, as a root mean square over sites and directions: Pt 125 and Se 148. That leaves out the forces between an atom and its own copies, the nearest 3.9 Å away, so an atom that moved alone could be far faster. The root mean square of all the frequencies at Γ, with the three acoustic ones as zero, is 140 cm⁻¹."]}, "run_times": {"this_calculation": ["VASP, vdW-DF2 forces in one displaced cell for Γ phonons, 3 runs (3 atoms, 3,468 k-points): 2.5 to 3.3 min each on 16 vCPUs (Intel Xeon), summing to 8.8 min."]}}